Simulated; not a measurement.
{"series": "Selective deposition: AsH₃ [arsine] on each surface", "what_changes": "the surface", "about": "These values are gathered from the members' own records, and the series may have further members that aren't given here. A pair of members is compared in the methods that have both. The methods disagree on it if two put it in opposite orders, each by more than any stated margin, and it's otherwise too close to tell if one is within that margin. Signs are counted likewise. A percentage is null where the mean size is within the margin. Agreement between methods doesn't show that they're right.", "quantities": [{"quantity": "the whole molecule's adsorption energy, in eV", "methods_and_checks": ["Plane-wave PAW DFT on slabs in the DFT code. Learned potentials proposed the structures, r²SCAN+rVV10 converged them, and any other method is a single point on those. Energies have no zero-point terms. The fastest of the searched reactions is taken for each member, by transition-state theory at 250 °C and 10 Pa, so its sort can change along the series. No rate can exceed the gas's collisions with a site. A star marks what is bound to the surface, and an amorphous face is one small patch, whose sites may not be typical. A product can fall back until its by-product leaves, or until a further step uses it up, which is assumed to take a second. An H atom that splits off an arriving molecule on a metal is assumed not to return. This method's transition states missed our check against measurements: r²SCAN+rVV10 put 18 of 19, mostly of small molecules on silicon and metals, lower against the gas than experiments do, and was off by 0.38 eV on average (76% of their mean size, or 3.7 decades in a rate at 250 °C), and rev-vdW-DF2 by 0.30 eV (59%). A second check judged r²SCAN+rVV10's mean errors by pass marks that we fixed beforehand. Its measurements are mostly of small molecules, and its desorptions mostly of weakly bound ones, near 200 K. The 55 free-energy barriers to desorption from metals were 22% off, mostly too high, which passes, but is no better than guessing one value for all (rev-vdW-DF2 was 30% off, mostly too low, and misses). Without Au and Ag r²SCAN+rVV10's error is 32%, which would miss. The 31 on bare oxides and graphite were 18% off, which passes (rev-vdW-DF2 was 29% off, and misses). The 20 prefactors of desorption were 1.5 decades off, mostly too high, which only just passes, but is no better than guessing one value for all. The 16 free-energy barriers to a first reaction on metals were 26% off, mostly too low, which misses (rev-vdW-DF2 was 26% off, mostly too low, and misses). The 14 free-energy barriers to a layer's decomposition on metals were 51% off, mostly too high, which misses, and is no better than guessing one value for all (rev-vdW-DF2 was 50% off, and misses). The worst was four times too high, in a perfect layer that left its fragments no free site, and 3 more layers gave no value. The 10 chances that a precursor reacts at a collision were 4.2 decades off, too high in 8, which misses, and is no better than guessing one value for all (rev-vdW-DF2 was 4.0 decades off, too high in 8, and misses). About half of those references are our estimates from the dose that saturates a face, whereas the calculation is for its best site. The 12 chances that H₂ or CH₄ reacts at a collision with a metal were 1.6 decades off, too high in 12, which passes (rev-vdW-DF2 was 1.0 decades off, too high in 10, and passes). The 43 full layers' densities were 27% off, which misses. On metals the outcome was right for 42 of 43 molecules that react on heating, and 18 of 27 that leave whole, which misses. Another 5 of its slowest cases hadn't ended. No rate was checked for a precursor of Mo, Ru or Hf, on a native oxide, or for any precursor on a layer. These are calculated steps on ideal slabs, and no forecast of whether or where a film grows, even where the methods agree. A rule that we built on such steps called 22 of 50 published cases of selective deposition rightly (44%), where always saying “no selectivity” gets 25."], "members": [{"member": "Ge(100)-(2×1), with one H on each dimer atom", "note": "Our H-terminated Ge(100) is taken to keep all its H, but a dimer's loss of H₂ costs only 1.3 eV on average in r²SCAN+rVV10. So a hot face has some bare dimers, whose reactions are left out, and can outweigh those that are given.", "r²SCAN+rVV10": -0.22, "rev-vdW-DF2": -0.19, "optB88-vdW": -0.26, "HSE06-D3(BJ)": -0.36, "ωB97M-V": -0.31}, {"member": "Si(100)-(2×1), with one Cl on each dimer atom", "r²SCAN+rVV10": -0.15, "rev-vdW-DF2": -0.14, "optB88-vdW": -0.2, "HSE06-D3(BJ)": -0.2, "ωB97M-V": -0.17}, {"member": "Si(100)-(2×1), with one H on each dimer atom", "note": "Our H-terminated Si(100) is taken to keep all its H, but a dimer's loss of H₂ costs only 2.2 eV on average in r²SCAN+rVV10. So a hot face has some bare dimers, whose reactions are left out, and can outweigh those that are given.", "r²SCAN+rVV10": -0.2, "rev-vdW-DF2": -0.2, "optB88-vdW": -0.26, "HSE06-D3(BJ)": -0.33, "ωB97M-V": -0.28}, {"member": "Si(110), with one H on each top Si atom", "r²SCAN+rVV10": -0.15, "rev-vdW-DF2": -0.15, "optB88-vdW": -0.21, "HSE06-D3(BJ)": -0.23, "ωB97M-V": -0.19}, {"member": "Si₀.₅Ge₀.₅(100)-(2×1), with one Cl on each dimer atom", "r²SCAN+rVV10": -0.16, "rev-vdW-DF2": -0.14, "optB88-vdW": -0.2, "HSE06-D3(BJ)": -0.21, "ωB97M-V": -0.17}, {"member": "Si₀.₅Ge₀.₅(100)-(2×1), with one H on each dimer atom", "note": "Our H-terminated SiGe(100) is taken to keep all its H, but a dimer's loss of H₂ costs only 1.7 eV on average in r²SCAN+rVV10. So a hot face has some bare dimers, whose reactions are left out, and can outweigh those that are given.", "r²SCAN+rVV10": -0.22, "rev-vdW-DF2": -0.21, "optB88-vdW": -0.28, "HSE06-D3(BJ)": -0.36, "ωB97M-V": -0.3}, {"member": "amorphous HfO₂ with 6.7 OH per nm²", "r²SCAN+rVV10": -0.53, "rev-vdW-DF2": -0.43, "optB88-vdW": -0.54, "HSE06-D3(BJ)": -0.68, "ωB97M-V": -0.59}, {"member": "amorphous SiO₂ with 4.1 OH per nm²", "r²SCAN+rVV10": -0.42, "rev-vdW-DF2": -0.4, "optB88-vdW": -0.5, "HSE06-D3(BJ)": -0.53, "ωB97M-V": -0.43}, {"member": "amorphous Si₂N₂O with 1.7 NH₂, 3.4 OH and 3.4 NH per nm²", "r²SCAN+rVV10": -0.33, "rev-vdW-DF2": -0.26, "optB88-vdW": -0.35, "HSE06-D3(BJ)": -0.39, "ωB97M-V": -0.35}, {"member": "amorphous Si₃N₄ with 4.3 NH₂ and 4.3 NH per nm²", "r²SCAN+rVV10": -0.39, "rev-vdW-DF2": -0.33, "optB88-vdW": -0.4, "HSE06-D3(BJ)": -0.51, "ωB97M-V": -0.42}, {"member": "bare Ge(100), with buckled dimers (p(2×2))", "note": "Scissions were searched for within a row of dimers. One across the trough between two rows is given only if a pose fell that way, and its top might be lower, as one molecule's was by 0.25 eV.", "r²SCAN+rVV10": -0.82, "rev-vdW-DF2": -0.62, "optB88-vdW": -0.65, "HSE06-D3(BJ)": -0.97}, {"member": "bare Si(100), with buckled dimers (p(2×2))", "note": "Scissions were searched for within a row of dimers. One across the trough between two rows is given only if a pose fell that way, and its top might be lower, as one molecule's was by 0.25 eV.", "r²SCAN+rVV10": -1.0, "rev-vdW-DF2": -0.85, "optB88-vdW": -0.87, "HSE06-D3(BJ)": -1.19}, {"member": "dried amorphous SiO₂, with strained, exposed Si and 1.4 free OH per nm²", "r²SCAN+rVV10": -0.4, "rev-vdW-DF2": -0.36, "optB88-vdW": -0.42, "HSE06-D3(BJ)": -0.51, "ωB97M-V": -0.36}, {"member": "methylated amorphous SiO₂ (a model of SiOCH), with 2.8 Si–CH₃ and 1.4 OH per nm²", "r²SCAN+rVV10": -0.38, "rev-vdW-DF2": -0.36, "optB88-vdW": -0.46, "HSE06-D3(BJ)": -0.5, "ωB97M-V": -0.39}]}, {"quantity": "the energy of the fastest reaction's top, from the reactants, in eV", "methods_and_checks": ["Plane-wave PAW DFT on slabs in the DFT code. Learned potentials proposed the structures, r²SCAN+rVV10 converged them, and any other method is a single point on those. Energies have no zero-point terms. The fastest of the searched reactions is taken for each member, by transition-state theory at 250 °C and 10 Pa, so its sort can change along the series. No rate can exceed the gas's collisions with a site. A star marks what is bound to the surface, and an amorphous face is one small patch, whose sites may not be typical. A product can fall back until its by-product leaves, or until a further step uses it up, which is assumed to take a second. An H atom that splits off an arriving molecule on a metal is assumed not to return. This method's transition states missed our check against measurements: r²SCAN+rVV10 put 18 of 19, mostly of small molecules on silicon and metals, lower against the gas than experiments do, and was off by 0.38 eV on average (76% of their mean size, or 3.7 decades in a rate at 250 °C), and rev-vdW-DF2 by 0.30 eV (59%). A second check judged r²SCAN+rVV10's mean errors by pass marks that we fixed beforehand. Its measurements are mostly of small molecules, and its desorptions mostly of weakly bound ones, near 200 K. The 55 free-energy barriers to desorption from metals were 22% off, mostly too high, which passes, but is no better than guessing one value for all (rev-vdW-DF2 was 30% off, mostly too low, and misses). Without Au and Ag r²SCAN+rVV10's error is 32%, which would miss. The 31 on bare oxides and graphite were 18% off, which passes (rev-vdW-DF2 was 29% off, and misses). The 20 prefactors of desorption were 1.5 decades off, mostly too high, which only just passes, but is no better than guessing one value for all. The 16 free-energy barriers to a first reaction on metals were 26% off, mostly too low, which misses (rev-vdW-DF2 was 26% off, mostly too low, and misses). The 14 free-energy barriers to a layer's decomposition on metals were 51% off, mostly too high, which misses, and is no better than guessing one value for all (rev-vdW-DF2 was 50% off, and misses). The worst was four times too high, in a perfect layer that left its fragments no free site, and 3 more layers gave no value. The 10 chances that a precursor reacts at a collision were 4.2 decades off, too high in 8, which misses, and is no better than guessing one value for all (rev-vdW-DF2 was 4.0 decades off, too high in 8, and misses). About half of those references are our estimates from the dose that saturates a face, whereas the calculation is for its best site. The 12 chances that H₂ or CH₄ reacts at a collision with a metal were 1.6 decades off, too high in 12, which passes (rev-vdW-DF2 was 1.0 decades off, too high in 10, and passes). The 43 full layers' densities were 27% off, which misses. On metals the outcome was right for 42 of 43 molecules that react on heating, and 18 of 27 that leave whole, which misses. Another 5 of its slowest cases hadn't ended. No rate was checked for a precursor of Mo, Ru or Hf, on a native oxide, or for any precursor on a layer. These are calculated steps on ideal slabs, and no forecast of whether or where a film grows, even where the methods agree. A rule that we built on such steps called 22 of 50 published cases of selective deposition rightly (44%), where always saying “no selectivity” gets 25."], "members": [{"member": "Ge(100)-(2×1), with one H on each dimer atom", "note": "Ge–H* + AsH₃ → Ge–AsH₂* + H₂. Another proposed path, which might be lower, came to nothing in DFT. Our H-terminated Ge(100) is taken to keep all its H, but a dimer's loss of H₂ costs only 1.3 eV on average in r²SCAN+rVV10. So a hot face has some bare dimers, whose reactions are left out, and can outweigh those that are given.", "r²SCAN+rVV10": 1.63, "rev-vdW-DF2": 1.42, "optB88-vdW": 1.38, "HSE06-D3(BJ)": 1.62, "ωB97M-V": 2.1}, {"member": "Si(100)-(2×1), with one Cl on each dimer atom", "note": "Cl* + AsH₃ → AsH₂* + HCl.", "r²SCAN+rVV10": 0.98, "rev-vdW-DF2": 0.97, "optB88-vdW": 0.99, "HSE06-D3(BJ)": 0.81, "ωB97M-V": 1.06}, {"member": "Si(100)-(2×1), with one H on each dimer atom", "note": "AsH₃ → AsH₂* + H*, opening one of the face's Si–Si bonds. Our H-terminated Si(100) is taken to keep all its H, but a dimer's loss of H₂ costs only 2.2 eV on average in r²SCAN+rVV10. So a hot face has some bare dimers, whose reactions are left out, and can outweigh those that are given.", "r²SCAN+rVV10": 1.58, "rev-vdW-DF2": 1.51, "optB88-vdW": 1.47, "HSE06-D3(BJ)": 1.37, "ωB97M-V": 1.71}, {"member": "Si(110), with one H on each top Si atom", "note": "Si–H* + AsH₃ → Si–AsH₂* + H₂.", "r²SCAN+rVV10": 1.92, "rev-vdW-DF2": 1.77, "optB88-vdW": 1.78, "HSE06-D3(BJ)": 1.86, "ωB97M-V": 2.27}, {"member": "Si₀.₅Ge₀.₅(100)-(2×1), with one Cl on each dimer atom", "note": "Cl* + AsH₃ → AsH₂* + HCl.", "r²SCAN+rVV10": 0.84, "rev-vdW-DF2": 0.85, "optB88-vdW": 0.85, "HSE06-D3(BJ)": 0.69, "ωB97M-V": 0.96}, {"member": "Si₀.₅Ge₀.₅(100)-(2×1), with one H on each dimer atom", "note": "Ge–H* + AsH₃ → Ge–AsH₂* + H₂. Our H-terminated SiGe(100) is taken to keep all its H, but a dimer's loss of H₂ costs only 1.7 eV on average in r²SCAN+rVV10. So a hot face has some bare dimers, whose reactions are left out, and can outweigh those that are given.", "r²SCAN+rVV10": 1.66, "rev-vdW-DF2": 1.45, "optB88-vdW": 1.42, "HSE06-D3(BJ)": 1.64, "ωB97M-V": 2.11}, {"member": "amorphous HfO₂ with 6.7 OH per nm²", "note": "AsH₃ → AsH₂* + H*, with the H going to the face's O. ", "r²SCAN+rVV10": 0.22, "rev-vdW-DF2": 0.36, "optB88-vdW": 0.35, "HSE06-D3(BJ)": 0.11, "ωB97M-V": 0.41}, {"member": "amorphous SiO₂ with 4.1 OH per nm²", "note": "AsH₃ → AsH₂* + H*, with the H going to the face's O, opening one of the face's Si–O bonds.", "r²SCAN+rVV10": 1.81, "rev-vdW-DF2": 1.76, "optB88-vdW": 1.76, "HSE06-D3(BJ)": 1.71, "ωB97M-V": 1.96}, {"member": "amorphous Si₂N₂O with 1.7 NH₂, 3.4 OH and 3.4 NH per nm²", "note": "AsH₃ → AsH₂* + H*, with the H going to the face's N or O, opening one of the face's Si–N bonds.", "r²SCAN+rVV10": 1.43, "rev-vdW-DF2": 1.42, "optB88-vdW": 1.4, "HSE06-D3(BJ)": 1.35, "ωB97M-V": 1.53}, {"member": "amorphous Si₃N₄ with 4.3 NH₂ and 4.3 NH per nm²", "note": "AsH₃ → AsH₂* + H*, with the H going to the face's N, opening one of the face's Si–N bonds.", "r²SCAN+rVV10": 0.69, "rev-vdW-DF2": 0.7, "optB88-vdW": 0.66, "HSE06-D3(BJ)": 0.53, "ωB97M-V": 0.69}, {"member": "bare Ge(100), with buckled dimers (p(2×2))", "note": "AsH₃ → AsH₂* + H*. Scissions were searched for within a row of dimers. One across the trough between two rows is given only if a pose fell that way, and its top might be lower, as one molecule's was by 0.25 eV.", "r²SCAN+rVV10": -0.41, "rev-vdW-DF2": -0.19, "optB88-vdW": -0.18, "HSE06-D3(BJ)": -0.47}, {"member": "bare Si(100), with buckled dimers (p(2×2))", "note": "AsH₃ → AsH₂* + H*. Scissions were searched for within a row of dimers. One across the trough between two rows is given only if a pose fell that way, and its top might be lower, as one molecule's was by 0.25 eV.", "r²SCAN+rVV10": -0.75, "rev-vdW-DF2": -0.6, "optB88-vdW": -0.6}, {"member": "dried amorphous SiO₂, with strained, exposed Si and 1.4 free OH per nm²", "note": "AsH₃ → AsH₂* + H*, with the H going to the face's O, opening one of the face's Si–O bonds. ", "r²SCAN+rVV10": 0.66, "rev-vdW-DF2": 0.64, "optB88-vdW": 0.61, "HSE06-D3(BJ)": 0.59, "ωB97M-V": 0.87}, {"member": "methylated amorphous SiO₂ (a model of SiOCH), with 2.8 Si–CH₃ and 1.4 OH per nm²", "note": "O–H* + AsH₃ → O–AsH₂* + H₂.", "r²SCAN+rVV10": 2.31, "rev-vdW-DF2": 2.17, "optB88-vdW": 2.1, "HSE06-D3(BJ)": 2.33, "ωB97M-V": 2.48}]}, {"quantity": "the fastest reaction's barrier from the bound molecule, in eV"}, {"quantity": "the fastest reaction's effective free-energy barrier G at 250 °C and 10 Pa, in eV, such that its rate for a site is (kT/h) exp(−G/kT)", "methods_and_checks": ["Plane-wave PAW DFT on slabs in the DFT code. Learned potentials proposed the structures, r²SCAN+rVV10 converged them, and any other method is a single point on those. Energies have no zero-point terms. The fastest of the searched reactions is taken for each member, by transition-state theory at 250 °C and 10 Pa, so its sort can change along the series. No rate can exceed the gas's collisions with a site. A star marks what is bound to the surface, and an amorphous face is one small patch, whose sites may not be typical. A product can fall back until its by-product leaves, or until a further step uses it up, which is assumed to take a second. An H atom that splits off an arriving molecule on a metal is assumed not to return. This method's transition states missed our check against measurements: r²SCAN+rVV10 put 18 of 19, mostly of small molecules on silicon and metals, lower against the gas than experiments do, and was off by 0.38 eV on average (76% of their mean size, or 3.7 decades in a rate at 250 °C), and rev-vdW-DF2 by 0.30 eV (59%). A second check judged r²SCAN+rVV10's mean errors by pass marks that we fixed beforehand. Its measurements are mostly of small molecules, and its desorptions mostly of weakly bound ones, near 200 K. The 55 free-energy barriers to desorption from metals were 22% off, mostly too high, which passes, but is no better than guessing one value for all (rev-vdW-DF2 was 30% off, mostly too low, and misses). Without Au and Ag r²SCAN+rVV10's error is 32%, which would miss. The 31 on bare oxides and graphite were 18% off, which passes (rev-vdW-DF2 was 29% off, and misses). The 20 prefactors of desorption were 1.5 decades off, mostly too high, which only just passes, but is no better than guessing one value for all. The 16 free-energy barriers to a first reaction on metals were 26% off, mostly too low, which misses (rev-vdW-DF2 was 26% off, mostly too low, and misses). The 14 free-energy barriers to a layer's decomposition on metals were 51% off, mostly too high, which misses, and is no better than guessing one value for all (rev-vdW-DF2 was 50% off, and misses). The worst was four times too high, in a perfect layer that left its fragments no free site, and 3 more layers gave no value. The 10 chances that a precursor reacts at a collision were 4.2 decades off, too high in 8, which misses, and is no better than guessing one value for all (rev-vdW-DF2 was 4.0 decades off, too high in 8, and misses). About half of those references are our estimates from the dose that saturates a face, whereas the calculation is for its best site. The 12 chances that H₂ or CH₄ reacts at a collision with a metal were 1.6 decades off, too high in 12, which passes (rev-vdW-DF2 was 1.0 decades off, too high in 10, and passes). The 43 full layers' densities were 27% off, which misses. On metals the outcome was right for 42 of 43 molecules that react on heating, and 18 of 27 that leave whole, which misses. Another 5 of its slowest cases hadn't ended. No rate was checked for a precursor of Mo, Ru or Hf, on a native oxide, or for any precursor on a layer. These are calculated steps on ideal slabs, and no forecast of whether or where a film grows, even where the methods agree. A rule that we built on such steps called 22 of 50 published cases of selective deposition rightly (44%), where always saying “no selectivity” gets 25."], "members": [{"member": "Ge(100)-(2×1), with one H on each dimer atom", "note": "Ge–H* + AsH₃ → Ge–AsH₂* + H₂. Another proposed path, which might be lower, came to nothing in DFT. In r²SCAN+rVV10 that rate is 10^-14.0 s⁻¹. Our H-terminated Ge(100) is taken to keep all its H, but a dimer's loss of H₂ costs only 1.3 eV on average in r²SCAN+rVV10. So a hot face has some bare dimers, whose reactions are left out, and can outweigh those that are given.", "r²SCAN+rVV10": 2.81, "rev-vdW-DF2": 2.6, "optB88-vdW": 2.56, "HSE06-D3(BJ)": 2.79, "ωB97M-V": 3.27}, {"member": "Si(100)-(2×1), with one Cl on each dimer atom", "note": "Cl* + AsH₃ → AsH₂* + HCl. In r²SCAN+rVV10 that rate is 10^-8.8 s⁻¹.", "r²SCAN+rVV10": 2.27, "rev-vdW-DF2": 2.26, "optB88-vdW": 2.28, "HSE06-D3(BJ)": 2.09, "ωB97M-V": 2.35}, {"member": "Si(100)-(2×1), with one H on each dimer atom", "note": "AsH₃ → AsH₂* + H*, opening one of the face's Si–Si bonds. In r²SCAN+rVV10 that rate is 10^-14.4 s⁻¹. Our H-terminated Si(100) is taken to keep all its H, but a dimer's loss of H₂ costs only 2.2 eV on average in r²SCAN+rVV10. So a hot face has some bare dimers, whose reactions are left out, and can outweigh those that are given.", "r²SCAN+rVV10": 2.85, "rev-vdW-DF2": 2.77, "optB88-vdW": 2.74, "HSE06-D3(BJ)": 2.64, "ωB97M-V": 2.98}, {"member": "Si(110), with one H on each top Si atom", "note": "Si–H* + AsH₃ → Si–AsH₂* + H₂. In r²SCAN+rVV10 that rate is 10^-16.7 s⁻¹.", "r²SCAN+rVV10": 3.08, "rev-vdW-DF2": 2.94, "optB88-vdW": 2.95, "HSE06-D3(BJ)": 3.02, "ωB97M-V": 3.44}, {"member": "Si₀.₅Ge₀.₅(100)-(2×1), with one Cl on each dimer atom", "note": "Cl* + AsH₃ → AsH₂* + HCl. In r²SCAN+rVV10 that rate is 10^-7.3 s⁻¹.", "r²SCAN+rVV10": 2.11, "rev-vdW-DF2": 2.11, "optB88-vdW": 2.12, "HSE06-D3(BJ)": 1.95, "ωB97M-V": 2.23}, {"member": "Si₀.₅Ge₀.₅(100)-(2×1), with one H on each dimer atom", "note": "Ge–H* + AsH₃ → Ge–AsH₂* + H₂. In r²SCAN+rVV10 that rate is 10^-14.3 s⁻¹. Our H-terminated SiGe(100) is taken to keep all its H, but a dimer's loss of H₂ costs only 1.7 eV on average in r²SCAN+rVV10. So a hot face has some bare dimers, whose reactions are left out, and can outweigh those that are given.", "r²SCAN+rVV10": 2.84, "rev-vdW-DF2": 2.63, "optB88-vdW": 2.59, "HSE06-D3(BJ)": 2.81, "ωB97M-V": 3.29}, {"member": "amorphous HfO₂ with 6.7 OH per nm²", "note": "AsH₃ → AsH₂* + H*, with the H going to the face's O. No value is given, since a reaction is crossed far faster than any lasts, so that the rate would rest on what happens next."}, {"member": "amorphous SiO₂ with 4.1 OH per nm²", "note": "AsH₃ → AsH₂* + H*, with the H going to the face's O, opening one of the face's Si–O bonds. No value is given, since a reaction is crossed far faster than any lasts, so that the rate would rest on what happens next."}, {"member": "amorphous Si₂N₂O with 1.7 NH₂, 3.4 OH and 3.4 NH per nm²", "note": "AsH₃ → AsH₂* + H*, with the H going to the face's N or O, opening one of the face's Si–N bonds. In r²SCAN+rVV10 that rate is 10^-14.4 s⁻¹.", "r²SCAN+rVV10": 2.84, "rev-vdW-DF2": 2.83, "optB88-vdW": 2.81, "HSE06-D3(BJ)": 2.76, "ωB97M-V": 2.94}, {"member": "amorphous Si₃N₄ with 4.3 NH₂ and 4.3 NH per nm²", "note": "AsH₃ → AsH₂* + H*, with the H going to the face's N, opening one of the face's Si–N bonds. No value is given, since a reaction is crossed far faster than any lasts, so that the rate would rest on what happens next."}, {"member": "bare Ge(100), with buckled dimers (p(2×2))", "note": "AsH₃ → AsH₂* + H*. No value is given, since a reaction is crossed far faster than any lasts, so that the rate would rest on what happens next. Scissions were searched for within a row of dimers. One across the trough between two rows is given only if a pose fell that way, and its top might be lower, as one molecule's was by 0.25 eV."}, {"member": "bare Si(100), with buckled dimers (p(2×2))", "note": "AsH₃ → AsH₂* + H*. In r²SCAN+rVV10 that rate is 10^4.4 s⁻¹. Scissions were searched for within a row of dimers. One across the trough between two rows is given only if a pose fell that way, and its top might be lower, as one molecule's was by 0.25 eV.", "r²SCAN+rVV10": 0.89, "rev-vdW-DF2": 0.9, "optB88-vdW": 0.9, "HSE06-D3(BJ)": 0.89}, {"member": "dried amorphous SiO₂, with strained, exposed Si and 1.4 free OH per nm²", "note": "AsH₃ → AsH₂* + H*, with the H going to the face's O, opening one of the face's Si–O bonds. In r²SCAN+rVV10 that rate is 10^-5.5 s⁻¹.", "r²SCAN+rVV10": 1.92, "rev-vdW-DF2": 1.9, "optB88-vdW": 1.87, "HSE06-D3(BJ)": 1.85, "ωB97M-V": 2.13}, {"member": "methylated amorphous SiO₂ (a model of SiOCH), with 2.8 Si–CH₃ and 1.4 OH per nm²", "note": "O–H* + AsH₃ → O–AsH₂* + H₂. In r²SCAN+rVV10 that rate is 10^-20.8 s⁻¹.", "r²SCAN+rVV10": 3.51, "rev-vdW-DF2": 3.37, "optB88-vdW": 3.3, "HSE06-D3(BJ)": 3.53, "ωB97M-V": 3.68}]}]}